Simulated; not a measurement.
{"formula": "ZnGeO3", "space_group": "Pnma", "property": "refractive index and optical absorption", "method": {"name": "r²SCAN by independent particles, moved to HSE06's gap, without excitons, local fields, phonons or spin–orbit coupling", "program": "dft", "known_error": "In our tests on 54 crystals with direct gaps over 1.2 eV, it missed the refractive index measured below the gap by 3% on average, while Abbe numbers were about a quarter too high, and absorption near the edge was often only half the measured."}, "notes": ["The onsets share the error of HSE06's gap. In our tests on 31 oxides and halides of Zn, Cd, Ga, In, Ge, Sn or Sb, HSE06's gap was nearly always narrower than the measured one, by 0.55 eV on average.", "The remaining notes are on the crystal's structure and ground state.", "The gap in r²SCAN is typically 20 to 30% too narrow, by our tests."], "structure": {"cell": {"a": 5.073, "b": 7.314, "c": 4.992}, "sites": [["Zn", "4c", 0.0392, 0.25, 0.4952], ["Ge", "4a", 0, 0, 0], ["O", "4c", 0.4418, 0.25, 0.6141], ["O", "8d", 0.191, 0.5608, 0.6849]], "relaxed_in": "r²SCAN", "starting_structure": "a calculated one from the Materials Cloud three-dimensional crystals database, as copied in the data set Massive Atomic Diversity"}, "values": {"refractive_index_at_long_wavelengths": 1.99, "electronic_permittivity": 3.95, "refractive_index_at_589_nm": 2.02, "birefringence_at_long_wavelengths": 0.008, "birefringence_at_589_nm": 0.01, "abbe_number": 43, "onset_of_direct_absorption_at_1_per_μm_eV": 4.59, "onset_above_band_gap_eV": 0.62, "onset_of_direct_absorption_at_10_per_μm_eV": 5.16, "direct_absorption_at_589_nm_per_μm": 0, "efficiency_of_an_ideal_solar_cell_0.5_μm_thick_by_direct_absorption_percent": 0.0}, "ground_state": {"method": "r²SCAN", "program": "dft", "energy_above_hull_meV_per_atom": 100, "magnetic_order": "none"}, "notes_on_the_results": {"notes": ["Every transition is moved up by 1.21 eV, which makes the least direct gap 3.97 eV, as in HSE06. That is also its band gap.", "The transition across r²SCAN's least direct gap, at Γ, is forbidden or nearly so: its Kane energy 2|p|²/m is under 0.01 eV. The first transition at that point whose mean Kane energy is 1 eV or more lies 0.63 eV higher.", "Direct absorption that is under 1 per μm, but can still matter in a thick piece, begins at the least direct gap of 3.97 eV.", "Some polarisation reaches 1 per μm at 4.51 eV, and at 4.72 eV all of them do, a spread of 0.21 eV. By axis, it is first reached at 4.66 eV along a, 4.51 eV along b and 4.72 eV along c.", "Up to 11 eV, the mean ε₂, smoothed, has a peak of 3.9 at 9.4 eV.", "The remaining notes are on the crystal's structure and ground state.", "Another structure of this formula, one from the Materials Project in space group R-3, lies 84 meV per atom below the crystal."]}, "run_times": {"this_property": ["HSE06 single point with band energies (20 atoms, 64 k-points, bands at 1 k-point): 39 s on 16 vCPUs (AMD EPYC).", "r²SCAN single point with independent-particle optics, 2 runs (20 atoms, 96 k-points): 14 s (1 k-point for the optics, 29 empty bands) and 4.9 min (47 empty bands) on 4 vCPUs (AMD EPYC).", "Together these used 31 vCPU-minutes."]}}